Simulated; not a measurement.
{"material": "amorphous Si₇₀Y₁₆B₁₄ oxide", "family": "silicate glasses and oxynitrides", "design": {"base": "Si", "second": "Y", "second_percent": 16, "third": "B", "third_percent": 14, "fourth": null, "fourth_percent": 0, "nitrogen": 0}, "nominal_atomic_percent": {"B": 4.91, "O": 64.91, "Si": 24.56, "Y": 5.61}, "method": "The learned potential PET-MAD-S 1.6 cooled 6 melts of about 98 atoms (starting temperature 4200 to 4500 K) at 110 to 120 K/ps, with its pressure corrected to DFT's, to 45% of their starting temperature, and then to 300 K in a few ps. r²SCAN+rVV10 then relaxed each glass's atoms and volume at 0 K. Springs kept the hot anions from pairing. So fast a quench leaves more disorder than a real glass has, and the composition may really crystallise or unmix. VASP then calculated the cells in r²SCAN+rVV10 at one k-point, without spin. A cell counts as relaxed if no force is over 0.15 eV/Å. A learned potential proposes how the ions follow a strain or a field, and directions in which it slides are pinned. That can leave one cell's modulus a fifth too high. The moduli are Voigt's averages, an upper bound. Neighbours are counted within 1.32 times the cation's usual distance to its three nearest anions, and their means are over the cations. The mean bond length averages each kind of bond's median. The formation energy is from the elements' crystals and molecules, whose runs had their own cutoff and k-meshes, with no correction. The electrons' responses are plain r²SCAN's. The spectrum is of independent electrons on a finer mesh, with the empty bands raised by HSE06's shift. Tauc's line is fitted where α is 30,000 to 200,000 per cm, and no gap is given where it ends well below the cells' lowest transitions. The index is at 633 nm, from ε∞ in a finite field, with that spectrum's dispersion.", "check_against_measurements": {"summary": "Against measurements on dense films and bulk glasses of oxides and oxynitrides, this method's mean error, and its root-mean-square error in a change, were: density 1% low and 5% (45 cases); Young's modulus 18% low and 21% (29 cases); index 1% high and 3% (34 cases); dielectric constant κ 3% low and 37% (76 cases); Tauc gap 13% low and 23% (31 cases, and 1 with no value). Over amorphous materials of all sorts, they were 1% high and 2% for 50 bond lengths, and 1% high and 13% for 53 coordination numbers. No formation energy or thermal conductivity was compared.", "properties": {"density": {"bar": "met", "least_change_taken_as_resolved": "12%"}, "Young's modulus": {"bar": "missed, with an error in a change of 21% (23% among films), against a bar of 11% and 64% for predicting no change", "least_change_taken_as_resolved": "26%"}, "refractive index": {"bar": "missed, with an error in a change of 4.1% among films, against a bar of 3.5% and 19% for predicting no change", "least_change_taken_as_resolved": "7%"}, "dielectric constant κ": {"bar": "missed, with an error in a change of 37% (45% among films), against a bar of 15% and 90% for predicting no change", "least_change_taken_as_resolved": "45%"}, "Tauc gap": {"bar": "missed, with an error in a change of 23%, against a bar of 9% and 39% for predicting no change", "least_change_taken_as_resolved": "26%"}, "mean bond length": {"bar": "missed, with an error in a change of 2.7% among films, against a bar of 2% and 22% for predicting no change", "least_change_taken_as_resolved": "4%"}, "mean coordination number": {"bar": "missed, with an error in a change of 13% (15% among films), against a bar of 10% and 69% for predicting no change", "least_change_taken_as_resolved": "17%"}}}, "density_g_per_cm3": {"mean": 2.673, "standard_error": 0.024, "cells": 6}, "youngs_modulus_gpa": {"mean": 58.359, "standard_error": 2.345, "cells": 6}, "refractive_index": {"mean": 1.542, "standard_error": 0.003, "cells": 4}, "static_dielectric_constant": {"mean": 5.28, "standard_error": 0.102, "cells": 4}, "tauc_gap_ev": {"mean": 7.021, "standard_error": 0.055, "cells": 4}, "mean_coordination": {"mean": 4.155, "standard_error": 0.03, "cells": 6}, "mean_bond_length_angstrom": {"mean": 1.748, "standard_error": 0.012, "cells": 6}, "formation_energy_ev_per_atom": {"mean": -3.039, "standard_error": 0.01, "cells": 6}, "reuss_lower_bound_on_youngs_modulus_gpa": 49.366, "neighbours": {"B": {"O": {"number": 3.0, "median_distance_angstrom": 1.368}}, "O": {"B": {"number": 0.227, "median_distance_angstrom": 1.368}, "Si": {"number": 1.517, "median_distance_angstrom": 1.622}, "Y": {"number": 0.501, "median_distance_angstrom": 2.303}}, "Si": {"O": {"number": 4.007, "median_distance_angstrom": 1.622}}, "Y": {"O": {"number": 5.818, "median_distance_angstrom": 2.303}}}, "spectrum": {"note": "Near and below the gap it includes the defect states that so fast a quench leaves.", "photon_energy_ev": [6.0, 6.5, 7.0, 7.5, 8.0, 8.5, 9.0, 9.5, 10.0], "epsilon_2": [0.0, 0.002, 0.024, 0.112, 0.35, 0.783, 1.037, 1.313, 1.555]}, "notes_on_the_results": {"remarks": ["HSE06's highest filled and lowest empty levels at Γ, which may be a defect's, lie 6.25, 6.44, 6.22, 6.31 eV apart in the cells. It puts the six levels on each side of the gap 1.20 eV further apart, on average, than r²SCAN does.", "Tauc's line is fitted to the cells' mean r²SCAN spectrum of independent electrons, raised by that much, where α is 30,000 to 200,000 cm⁻¹. α first reaches 10,000 cm⁻¹ at 7.25 eV and 100,000 cm⁻¹ at 8.15 eV.", "The cells' own indices are 1.546, 1.549, 1.536, 1.540, and those cells' mean density is 2.639 g/cm³."]}, "run_times": ["melt and quench on the learned potential PET-MAD-S 1.6 (with VASP's single points, to correct its pressure), 6 runs (97 to 102 atoms): 3,783 to 6,191 s each on 4 vCPUs (AMD EPYC, Intel Xeon).", "r²SCAN+rVV10 relaxation in VASP, 6 runs (97 to 102 atoms): 271 to 690 s each on 16 vCPUs (AMD EPYC, Intel Xeon).", "r²SCAN response to a field in VASP, 4 runs (97 atoms): 987 to 2,515 s each on 16 vCPUs (AMD EPYC).", "r²SCAN response to a field in VASP (again, by damped steps, as the Born charges had missed their sum rule) (97 atoms): 1,613 s on 16 vCPUs (AMD EPYC).", "r²SCAN+rVV10 force constants in VASP, 4 runs (97 atoms): 412 to 687 s each on 16 vCPUs (AMD EPYC, Intel Xeon).", "r²SCAN+rVV10 elastic constants in VASP, 6 runs (97 to 102 atoms): 749 to 1,209 s each on 16 vCPUs (AMD EPYC, Intel Xeon).", "HSE06 levels in VASP, 4 runs (97 atoms): 142 to 233 s each on 16 vCPUs (AMD EPYC, Intel Xeon).", "r²SCAN optical spectrum in VASP, 4 runs (97 atoms): 395 to 495 s each on 16 vCPUs (AMD EPYC, Intel Xeon)."]}